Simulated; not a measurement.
{"formula": "ScVO4", "space_group": "I4_1/a", "property": "point defect", "of": {"defect": "Pr on Sc's site"}, "method": {"name": "HSE06 supercell at one k-point, with the atoms held where r²SCAN left them after a search in PBEsol, and corrected for its size, with the 4f electrons of Pr held in the core, as many as Pr³⁺ has", "program": "VASP 6.6.1, with our DFT code for the band gap and the permittivities, and pydefect 0.10.1 for the correction", "known_error": "This sort of defect wasn't checked systematically, but donors' levels deeper than 0.1 eV were 0.3 eV from measured ones on average, and anion vacancies' 0.5 eV; any level at which the 4f shell of Pr gains or loses an electron is missing, and so is any charge that needs one."}, "notes": ["Charges from +2 to −2 were calculated, in a supercell of 96 atoms whose images lie 9.7 Å apart. There, at one mean-value k-point, away from Γ, VASP relaxed 15 defect structures with PBEsol, and then, with r²SCAN, the best at each charge that the defect held. A relaxation stops, often at its first step in the second functional, once it is predicted to gain under 4 meV more in the first or 8 meV in the second, and that gain is counted. One that runs out of steps may have up to 50 meV left. The size correction (after Kumagai and Oba) uses a static permittivity of 16 to 25 by axis.", "The 4f electrons of Pr are held in the core, so any band edge, level or trapping that they would bring is left out.", "An electron that might trap itself beside it wasn't sought. This Pr has no valence electron left to give once the defect's charge is 0, so at +2 the further holes are on the host's atoms, some of which may have formed a new bond. Only the nearest neighbours are listed, so longer bonds may be left out.", "In such a compound of V, HSE06's gap may be too wide as well as too narrow, and the levels' depths err with it.", "The remaining notes are on the crystal's structure and ground state.", "In our tests on thirteen oxides of pentavalent V, the gap in r²SCAN was from 13% narrower than the measured one to 30% wider, and more often wider."], "caution": "Some of these results are doubtful; see the notes after them.", "structure": {"origin_choice": 2, "cell": {"a": 4.851, "c": 10.621}, "sites": [["Sc", "4a", 0, 0.25, 0.125], ["V", "4b", 0, 0.25, 0.625], ["O", "16f", 0.1617, 0.0111, 0.2928]], "relaxed_in": "r²SCAN", "starting_structure": "a calculated one from the Open Quantum Materials Database"}, "values": {"host_band_gap_eV": 3.98, "stable_charges": null, "transition_levels": [{"charges": "+2/0", "above_valence_band_eV": null, "below_conduction_band_eV": null}]}, "ground_state": {"method": "r²SCAN", "program": "our DFT code", "energy_above_hull_meV_per_atom": 24, "magnetic_order": "none"}, "notes_on_the_results": {"notes": ["VASP then ran HSE06 on three of the defect's structures and on the perfect cell, with the atoms held. Those are the states that were stable in r²SCAN or might become so, and the hybrid hasn't tested any other charge. The valence-band top is the perfect cell's highest level, moved by r²SCAN's step from its k-point to the true top, and the gap of 4.0 eV is HSE06's by our DFT code.", "The study in r²SCAN has these doubts. At a charge of +2, but for the move of the valence-band top to HSE06's, holes are bound hardly more deeply than in the perfect crystal, if at all, and may lie on the host. So that charge isn't counted. The charge +1 misses being stable by 0.16 eV. But its hole is taken to move with the valence-band top from r²SCAN to HSE06, which adds 0.66 eV, while those at +2 aren't, in much the same structure. So it may be stable, and its energy and levels aren't settled. Whether a charge more positive than 0 is stable isn't known, since that turns on an energy that this method can't give. The hybrid ran only on its structures, so a level beside a charge of +2 isn't settled here either.", "As the Fermi level rises through the gap, the defect's charge seems to go from +2 to 0. (+2/0) isn't settled, and came out 0.68 eV above the valence-band top and 3.30 eV below the conduction-band bottom. It takes more than one electron at once (negative U), and there the charge +1 lies 0.25 eV higher. No negative state was found to be stable in the gap.", "Counting from the valence-band top, the study from r²SCAN's energies, in the same gap, has (+2/0) at 0.52 eV. Not all of that study's levels are settled.", "At a charge of 0, it has 8 O at 2.40 Å, where Sc had 8 O at 2.19 to 2.27 Å. At a charge of +2, it has 8 O at 2.34 to 2.48 Å, where Sc had 8 O at 2.19 to 2.27 Å, and one O atom has moved 1.0 Å off its site.", "At a charge of +2, HSE06 leaves a force of 1.5 eV/Å, net of any in the perfect cell, on an atom, so that state might gain up to some tenths of an eV by relaxing.", "The remaining notes are on the crystal's structure and ground state.", "The crystal lies 24 meV per atom above another structure of this formula, a measured one (COD 4501809) in space group I4_1/amd."]}, "run_times": {"this_property": ["Our DFT code, r²SCAN single point (12 atoms, 75 k-points): 4 s on 4 vCPUs (AMD EPYC).", "Our DFT code, HSE06 single point with band energies (12 atoms, 75 k-points, bands at 1 k-point): 24 s on 16 vCPUs (AMD EPYC).", "Our DFT code, r²SCAN single point with band energies (12 atoms, 147 k-points, bands at 4 k-points): 6 s on 4 vCPUs (AMD EPYC).", "Our DFT code, r²SCAN DFPT Γ-point phonons, permittivity and Born charges with their ground state (12 atoms, 128 k-points, further k-points of its own for the field's response): 15 s on 16 vCPUs (AMD EPYC).", "pydefect, finite-size charge corrections, 20 runs: 2 to 10 s each on 4 vCPUs, summing to 57 s.", "Its runs, timed or not, include those on the perfect crystal, and the semilocal search for the defect's structures."]}}